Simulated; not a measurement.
{"formula": "InAlF6", "space_group": "P-31c", "property": "electronic permittivity and Born charges", "method": {"name": "HSE06 perturbation theory, with the ions held, on the structure from r²SCAN", "program": "dft", "known_error": "In our tests of HSE06 on 19 crystals without moments, the electronic permittivity was typically 2% from the measured one, and at worst 35% too low."}, "notes": ["The indices and the reflectance, at normal incidence, hold well below the gap and above the vibrations, and the polarisability is by Clausius and Mossotti's relation. A single permittivity is a mean over directions, and the single index and the reflectance follow from the mean electronic permittivity. The principal indices are listed lowest first, and the birefringence is their spread.", "Tensors have x along a and y in the plane of a and b, and a Born tensor is that of the atom at its site's listed position, with a row for each direction of the field.", "The structure's stability wasn't tested in HSE06.", "The remaining notes are on the crystal's structure and ground state.", "The gap of a halide in r²SCAN is typically 25 to 35% too narrow, by our tests."], "caution": "The crystal's structure or ground state is in some doubt; see the notes after the results.", "structure": {"cell": {"a": 4.924, "c": 9.149}, "sites": [["In", "2c", "1/3", "2/3", 0.25], ["Al", "2b", 0, 0, 0], ["F", "12i", 0.0169, 0.3074, 0.1147]], "relaxed_in": "r²SCAN", "starting_structure": "a calculated one from the Alexandria database"}, "values": {"electronic_permittivity": 2.1, "refractive_index": 1.45, "principal_refractive_indices": [1.443, 1.443, 1.456], "birefringence": 0.013, "reflectance_below_the_gap": 0.033, "electronic_polarisability_Å3_per_formula_unit": 6.13, "electronic_permittivity_tensor": [[2.08, 0, 0], [0, 2.08, 0], [0, 0, 2.12]], "born_charges_e": [{"site": "In", "mean": 3.23, "tensor": [[3.2, 0, 0], [0, 3.2, 0], [0, 0, 3.31]]}, {"site": "Al", "mean": 3.07, "tensor": [[3.0, 0.33, 0], [-0.33, 3.0, 0], [0, 0, 3.23]]}, {"site": "F", "mean": -1.05, "tensor": [[-0.78, -0.03, -0.01], [0.05, -1.29, -0.43], [0.02, -0.43, -1.09]]}]}, "ground_state": {"method": "r²SCAN", "program": "dft", "energy_above_hull_meV_per_atom": 10, "magnetic_order": "none"}, "notes_on_the_results": {"notes": ["The remaining notes are on the crystal's structure and ground state.", "Another structure of this formula, one from Alexandria in space group R-3, lies 10 meV per atom below the crystal."]}, "run_times": {"this_property": ["HSE06 single point (16 atoms, 18 k-points): 13 s on 16 vCPUs (Intel Xeon).", "HSE06 DFPT permittivity and Born charges with their ground state (16 atoms, 18 k-points, further k-points of its own for the field's response): 32 s on 16 vCPUs (Intel Xeon).", "Together these used 12 vCPU-minutes."]}}